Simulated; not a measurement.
{"formula": "Ba2ScO3F", "space_group": "I4mm", "property": "surface energy and band edges", "of": {"face": "(1 0 1)", "terminations": ["F, with Ba at 0.78 Å beneath it as cut", "ScO, with O at 0.63 Å beneath it as cut"]}, "method": {"name": "r²SCAN on a slab", "program": "dft"}, "notes": ["The cut breaks 13.6 Ba–O (2.72 to 2.95 Å), 6.8 Ba–F (2.96 Å), 3.4 Sc–F (2.40 Å) and 3.4 Sc–O (2.09 Å) bonds per nm², for the two new faces together.", "The slab's two sides differ, so its energy and stress are their means, and any pair of numbers is in the order of the terminations.", "The slab is bare and stoichiometric. A learned potential (PET-OMat) chose its cut.", "The remaining notes are on the crystal's structure and ground state.", "The gap in r²SCAN is typically 20 to 30% too narrow, by our tests."], "caution": "Some of these results are doubtful; see the notes after them.", "values": {"mean_surface_energy_J_per_m2": null, "ionisation_energy_eV": null, "electron_affinity_eV": null}, "structure": {"cell": {"a": 4.148, "c": 13.523}, "sites": [["Ba", "2a", 0, 0, 0], ["Ba", "2a", 0, 0, 0.275], ["Sc", "2a", 0, 0, 0.6258], ["O", "2a", 0, 0, 0.4764], ["O", "4b", 0, 0.5, 0.1447], ["F", "2a", 0, 0, 0.8036]], "relaxed_in": "r²SCAN", "starting_structure": "a calculated one from the Materials Project", "slab": {"atoms": 42, "thickness_A": 23.8, "surface_cell": {"a": 4.15, "b": 7.37, "gamma": 106.3}}}, "ground_state": {"method": "r²SCAN", "program": "dft", "energy_above_hull_meV_per_atom": 0, "magnetic_order": "none"}, "notes_on_the_results": {"notes": ["Those differ slightly, which adds to the error of any difference between the runs, and can by itself fail a check.", "As cut, the slab has an electric field inside, from a polar cut or from charge that passes between its sides, and it wasn't relaxed. Another termination of this face needn't have one. Such a field tilts a slab's levels, and makes its energy depend on its thickness. So its figures are unreliable, and none is given as a value."], "on_the_method": {"known_error": "None applies, since it gives no value."}}, "run_times": {"this_property": ["The learned potential PET-OMat, first guess at the structure, which DFT may not use (7 atoms): 10 s on 4 vCPUs (AMD EPYC).", "The learned potential PET-OMat, screening and relaxations of candidate slabs, 4 runs (at most 128 atoms): from 38 s (1 face) to 3.3 min (12 faces) on 16 vCPUs (AMD EPYC), summing to 6.5 min.", "r²SCAN single point (21 atoms, 25 k-points, cell with vacuum): 37 s on 4 vCPUs (AMD EPYC).", "r²SCAN single point (21 atoms, 196 k-points, cell with vacuum): 46 s on 16 vCPUs (AMD EPYC).", "r²SCAN single point, 7 runs: from 10 s (7 atoms, 140 k-points) to 87 s (7 atoms, 1,960 k-points) on 4 vCPUs (AMD EPYC), summing to 3.9 min.", "r²SCAN single point, 5 runs: from 24 s (42 atoms, 15 k-points, cell with vacuum) to 5.2 min (63 atoms, 56 k-points, cell with vacuum) on 16 vCPUs (AMD EPYC), summing to 8.2 min.", "r²SCAN relaxation in a fixed cell, 2 runs (8 k-points, cell with vacuum, 5 steps): 27 s (35 atoms) and 33 s (56 atoms) on 16 vCPUs (AMD EPYC).", "r²SCAN single point with band energies (56 atoms, 10 k-points, bands at 21 k-points, cell with vacuum): 63 s on 16 vCPUs (AMD EPYC).", "r²SCAN single point with band energies (7 atoms, 75 k-points, bands at 1 k-point): 7 s on 4 vCPUs (AMD EPYC).", "HSE06 single point with band energies (7 atoms, 75 k-points, bands at 2 k-points): 8 s on 16 vCPUs (AMD EPYC).", "HSE06 single point (35 atoms, 3 k-points, cell with vacuum): 35 s on 16 vCPUs (AMD EPYC).", "Together these used 5.2 vCPU-hours.", "These runs were for 4 cuts of its faces together."]}}